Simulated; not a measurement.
{"formula": "SrPtIn", "space_group": "Pnma", "property": "vacancy", "of": {"defect": "Pt vacancy", "charge": 0}, "method": {"name": "r²SCAN supercell, relaxed in a fixed cell", "program": "dft", "known_error": "In 25 pure metals the vacancy's energy was 0.3 eV from the measured one on average and up to 1.1 eV off; no alloy or metallic compound was checked, and of magnetic compounds only two oxides, whose O vacancies were 0.3 and 0.9 eV too high."}, "notes": ["It is in a supercell of 48 atoms that repeats every 11.4 Å.", "In the compound the chemical potential of Pt is at most its element's, and wherever it is lower, the vacancy costs less by as much.", "The values leave out spin–orbit coupling."], "values": {"formation_energy_with_its_atom_put_in_its_element_eV": 1.97, "the_same_with_no_atom_moved_eV": 2.04, "element_as": "fcc Pt (space group Fm-3m)", "change_of_net_moment_muB": 0.0}, "structure": {"cell": {"a": 7.623, "b": 4.53, "c": 8.514}, "sites": [["Sr", "4c", 0.0304, 0.25, 0.1786], ["Pt", "4c", 0.2784, 0.25, 0.8795], ["In", "4c", 0.1463, 0.25, 0.5654]], "relaxed_in": "r²SCAN", "starting_structure": "a calculated one from the Materials Project"}, "ground_state": {"method": "r²SCAN", "program": "dft", "energy_above_hull_meV_per_atom": 0, "magnetic_order": "none"}, "notes_on_the_results": {"notes": ["Relaxing moves the nearest atoms: 4 In by between 0.02 Å inwards and 0.13 Å outwards; 5 Sr by 0.02 Å outwards on average.", "A learned potential (PET-OMat) gave DFT its first guess, and found no other low minimum by pushing the atoms around this vacancy."]}, "run_times": {"this_property": ["The learned potential PET-OMat, relaxations of a supercell with a vacancy (47 atoms, 1 defect position): 19 s on 16 vCPUs (Intel Xeon).", "r²SCAN relaxation in a fixed cell, 2 runs (16 k-points): 48 s (47 atoms, 5 steps) and 50 s (48 atoms, 4 steps) on 16 vCPUs (Intel Xeon).", "r²SCAN single point, 5 runs: from 15 s (12 atoms, 500 k-points) to 4.3 min (47 atoms, 5×5×5 k-mesh) on 16 vCPUs, summing to 7.0 min.", "r²SCAN single point (12 atoms, 64 k-points): 24 s on 4 vCPUs (Intel Xeon).", "Together these used 2.4 vCPU-hours.", "Its runs, timed or not, include those on the perfect crystal, but not any shared ones behind its element's energy."]}}